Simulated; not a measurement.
{"formula": "BaPdSn3", "space_group": "I4mm", "property": "optical response and colour of a metal", "method": {"name": "r²SCAN", "program": "dft", "known_error": "In our tests on 21 metals, its reflectance near 633 nm missed the measured one by 4 percentage points in the median, but by 19 to 28 in copper, TiN and AuAl₂, and in an earlier test by 38 in VN."}, "notes": ["The spectrum is that of independent particles, without local fields or spin–orbit coupling. The free electrons' damping isn't calculated, but taken as 0.1 eV. The transitions between bands are smeared by 0.1 eV, and their lifetimes, which would smooth peaks and dips, are left out.", "A reflectance is a flat surface's at normal incidence, and the colour is that of its mirror reflection in daylight. They and ε are means over polarisations. The film is free-standing and has that mean ε, and the sunlight is AM1.5G. The sphere is far smaller than the wavelength, and a value for a range is a mean over photon energy.", "The lowest plasmon is taken as the first energy at which ε₁ rises through zero with an ε₂ under 2, or under 5 if that zero is sharp. The strongest peak of energy loss can lie far higher. Over 8 eV ε₁ often grazes zero, so the plasmon can be many eV wide, and another zero could have counted. Its energy hasn't been tested against measurement."], "structure": {"cell": {"a": 4.934, "c": 11.221}, "sites": [["Ba", "2a", 0, 0, 0], ["Pd", "2a", 0, 0, 0.3501], ["Sn", "2a", 0, 0, 0.5879], ["Sn", "4b", 0, 0.5, 0.2503]], "relaxed_in": "r²SCAN", "starting_structure": "a calculated one from the Materials Project"}, "values": {"unscreened_plasma_energy_of_free_electrons_eV": 4.62, "least_unscreened_plasma_energy_over_polarisations_eV": 3.81, "polarisation_of_plasmon_and_onset": "across c", "lowest_plasmon_eV": 11.69, "interband_onset_eV": null, "reflectance_percent": {"450 nm": 55, "550 nm": 58, "633 nm": 55, "650 nm": 54}, "permittivity_at_633_nm": {"ε1": 1.1, "ε2": 22}, "interband_ε2": {"0.5 eV": 42, "0.75 eV": 42, "1 eV": 21, "1.25 eV": 16, "1.5 eV": 17, "2 eV": 22, "3 eV": 14, "5 eV": 6.0}, "colour_CIELAB": {"L*": 80, "a*": -2, "b*": 2, "C*": 3}, "sunlight_absorbed_by_an_opaque_piece_percent": 41, "daylight_through_a_10_nm_film_percent": 22, "width_of_hyperbolic_range_eV": 0.0, "absorption_of_a_small_sphere_in_water_um2_per_um3": {"400 to 700 nm": 15, "700 to 1350 nm": 6.0}, "mean_interband_ε2_from_800_to_2500_nm": 27}, "ground_state": {"method": "r²SCAN", "program": "dft", "energy_above_hull_meV_per_atom": 0, "magnetic_order": "none"}, "notes_on_the_results": {"notes": ["The free electrons' plasma energy is 4.62 eV (5.0 across c and 3.8 along c). The plasmon is given for light polarised across c, where the crystal conducts best. That polarisation's ε₁ first rises through zero at 1.76 eV, but with an ε₂ of 20 that is too damped to count as a plasmon. The lowest zero that is sharp, or has little loss, is the plasmon at 11.69 eV.", "Up to 8 eV, the mean ε₂ of the transitions between bands has a local peak of 22 at 2.0 eV. For light polarised across c, the ε₂ of the transitions between bands is already over 1 at 0.3 eV, the lowest energy that is looked at, so no onset is given. A clear window, in which it stays under 1 just above the plasmon, is looked for only where the plasmon lies under 5 eV.", "At 633 nm, by axis, ε is −1.3 + 23i across c and 6.0 + 22i along c. Depending on the polarisation, it reflects 57% across c and 51% along c, a contrast of 5 points by the unrounded values.", "The absorption of a small sphere of it in water has no strong, clear peak between 0.5 and 5 eV, but rises to 86 μm² per μm³ by 5 eV. The sphere's plasmon needs ε₁ near −3.5 and a small ε₂.", "From 0.83 eV to 1.75 eV, ε₁ is negative for one polarisation and positive for another, and that is the widest of several such stretches. But to count as hyperbolic it has to be larger in size than ε₂ in both, and no such range is 0.05 eV wide. Within that stretch it comes nearest at 1.29 eV, where ε is −9.7 + 17i across c and 9.5 + 17i along c."]}, "run_times": {"this_property": ["r²SCAN single point with independent-particle optics (5 atoms, 512 k-points, 48 empty bands): 11 min on 4 vCPUs (AMD EPYC)."]}}